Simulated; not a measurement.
{"subject": "Diffusion of Si along the Σ13 (510)[001] symmetric tilt boundary of Cu (fcc)", "series": ["Solutes and the host's own atoms diffusing along the Σ13 (510)[001] symmetric tilt boundary of Cu (fcc), in which the moving element changes", "Diffusion of Si along grain boundaries of Cu (fcc), in which the boundary changes", "Diffusion of Si along the Σ13 (510)[001] symmetric tilt boundary of metals, in which the host changes"], "method": "Plane-wave PAW r²SCAN, at a cutoff of 450 eV, with no spin–orbit coupling, zero-point energy, tunnelling or entropy. The periodic cell has 204 sites and one defect, 9.1 Å from its images. Its size is fixed, as are the atoms at its second boundary, 12.1 Å away. The perfect crystal's cell has 108 sites, and meshes that are about as dense. A learned potential proposed the defect's forms and the hops between them, some of several atoms at once, within about 4.5 Å of the boundary. An optimiser of ours then relaxed on r²SCAN's forces the forms that might be lowest, and the forms and saddles of the lowest routes, aiming at 0.03 eV/Å, on 4 k-points and with a Gaussian smearing of 0.25 eV. Those runs had no spin. It passed by those of the host's hops that the potential, corrected by the case's DFT results, put about 0.3 eV or more under their route's top. Hops in which atoms pass from site to site in a ring round the cell were left out. Each relaxed hop was traced from end to end, in steps that move no atom by more than about 1 Å, so a short one may have no points but its ends and its top. No frequencies were calculated. Each energy is a single point on 25 k-points, with a search for lower electronic states, extrapolated from a smearing of 0.15 eV. There the program solves a few k-points and interpolates to the rest, and the search's trials take a coarser mesh. The other methods are such single points on r²SCAN's deciding structures, on 25 k-points, scaled to their own volume of Cu: PBEsol (360 eV, lengths × 0.9964) and RPBE (360 eV, lengths × 1.0269). Lengths, charges and moments are r²SCAN's. A route is a chain of hops that carries Si on without end, at least partly along the named direction, and its migration barrier is its highest point over that defect's lowest form. A guest and its vacancy or extra atom travel together, within about half the cell's width, so routes on which they part are left out. Each activation energy counts from the lowest state in its own cell, so where the boundary binds the mover it can have a higher one than the crystal and still carry more. An activation energy adds the cost of forming that defect from the lowest state of Si in the same cell, with the host's atoms taken from or given to the perfect crystal.", "known_errors": "In random cases without a gap, a second search, twice as hard and on another potential, changed the easiest direction's value by 0.03 eV on average (2% of the mean value), and by over 0.1 eV in 4 of 32, and the other direction's by 0.02 eV on average (1% of the mean value), and by over 0.1 eV in 3 of 32. In tests, mostly of metals' grain boundaries, a new search in a cell of about twice the area changed the easiest direction's value by 0.15 eV on average (8% of the mean value), and by over 0.1 eV in 7 of 12, and the other direction's by 0.13 eV on average (6% of the mean value), and by over 0.1 eV in 3 of 11. One ordered boundary or interface at 0 K isn't a real one, which is more disordered and has many routes.", "lab_check": "This sort missed its lab check, of activation energies in metals. Differences between guests in one metal were off by 0.41 eV, or 148% of their measured size. Differences between metals' self-diffusion were off by 0.50 eV, or 54% of their measured size. Most guests' measurements are of the triple product, which includes segregation, and were compared with the route's top over the guest in the perfect crystal. The median of three of our higher-energy boundaries stood for a polycrystal. Each was taken in its easiest direction, though a real polycrystal needs the harder ones too.", "clean_boundary": {"method": "r²SCAN", "crystal": "fcc", "sigma": 13, "disorientation_deg": 22.62, "energy_J_m2": 0.942, "excess_volume_A": 0.22, "work_of_separation_J_m2": 2.78, "roomiest_hole_radius_A": 2.04, "roomiest_hole_radius_in_the_bulk_A": 1.79, "repeat_in_coincidence_cells": 1, "found_by": "A search of 1,031 trials on interatomic potentials, ranked by the learned PET-MAD, varied the grains' slide, the boundary's number of atoms and its repeat, at the crystal's composition. r²SCAN relaxed the lowest candidates, and this is the lowest of those that ended soundly, or the simplest that ties with it. Another form lies within 3% of its energy."}, "doubts": ["Some of these results are doubtful; see the notes after them."], "in_the_perfect_crystal": [{"defect": "Si on a site", "searched": {"PET-MAD": {"starts": 5, "forms": 1}, "r²SCAN": {"forms": 1}}, "forms": [{"form": "A", "Si": {"neighbours_A": {"Cu": [2.52, 2.52, 2.52, 2.52, 2.52, 2.52, 2.52, 2.52, 2.52, 2.52, 2.52, 2.52]}, "next_atom_beyond_those_A": 3.6, "Voronoi_volume_A3": 11.3, "from_the_nearest_Cu_site_A": 0.0, "Bader_charge_e": 0.1}, "over_the_lowest_form_eV": {"r²SCAN": 0.0}}], "lowest_form_over_the_lowest_state_of_Si_here_eV": {"r²SCAN": 0.0, "PBEsol": 0.0, "RPBE": 0.0}}, {"defect": "Si in place of Cu, with one Cu vacancy", "searched": {"PET-MAD": {"starts": 20, "forms": 6, "paths": 10}, "r²SCAN": {"forms": 3, "paths": 2}}, "forms": [{"form": "A", "Si": {"neighbours_A": {"Cu": [2.48, 2.48, 2.48, 2.48, 2.51, 2.52, 2.52, 2.52, 2.52, 2.52, 2.53]}, "next_atom_beyond_those_A": 3.58, "Voronoi_volume_A3": 11.9, "from_the_nearest_Cu_site_A": 0.01, "Bader_charge_e": 0.11}, "emptiest_Cu_site_before_it_was_emptied": {"neighbours_A": {"Cu": [2.53, 2.53, 2.53, 2.53, 2.53, 2.53, 2.53, 2.53, 2.53, 2.53, 2.53, 2.53]}, "next_atom_beyond_those_A": 3.58, "Voronoi_volume_A3": 11.4}, "nearest_atom_to_that_site_now_A": 2.47, "Si_to_that_A": 2.52, "over_the_lowest_form_eV": {"r²SCAN": 0.0}}, {"form": "B", "Si": {"neighbours_A": {"Cu": [2.5, 2.5, 2.5, 2.5, 2.51, 2.51, 2.52, 2.52, 2.53, 2.53, 2.53, 2.53]}, "next_atom_beyond_those_A": 3.6, "Voronoi_volume_A3": 11.3, "from_the_nearest_Cu_site_A": 0.03, "Bader_charge_e": 0.09}, "emptiest_Cu_site_before_it_was_emptied": {"neighbours_A": {"Cu": [2.53, 2.53, 2.53, 2.53, 2.53, 2.53, 2.53, 2.53, 2.53, 2.53, 2.53, 2.53]}, "next_atom_beyond_those_A": 3.58, "Voronoi_volume_A3": 11.4}, "nearest_atom_to_that_site_now_A": 2.49, "Si_to_that_A": 3.54, "over_the_lowest_form_eV": {"r²SCAN": 0.04}}], "lowest_form_over_the_lowest_state_of_Si_here_eV": {"r²SCAN": 1.04, "PBEsol": 1.14, "RPBE": 0.91}, "main_hops": [{"hop": 1, "between_forms": ["A", "A"], "atoms_that_move_A": [["Cu", 2.42]], "Cu_at_the_top": {"neighbours_A": {"Si": [2.29], "Cu": [2.33, 2.35, 2.36, 2.67, 2.67, 2.76, 2.76]}, "next_atom_beyond_those_A": 3.26, "Voronoi_volume_A3": 14.3, "Bader_charge_e": 0.02}, "top_over_its_two_ends_eV": {"r²SCAN": [0.69, 0.69]}, "top_over_the_lowest_form_eV": {"r²SCAN": 0.69}}, {"hop": 2, "between_forms": ["A", "A"], "atoms_that_move_A": [["Si", 2.52]], "Si_at_the_top": {"neighbours_A": {"Cu": [2.28, 2.29, 2.29, 2.29, 2.72, 2.72, 2.72, 2.73]}, "next_atom_beyond_those_A": 3.33, "Voronoi_volume_A3": 14.1, "Bader_charge_e": 0.31}, "top_over_its_two_ends_eV": {"r²SCAN": [0.77, 0.77]}, "top_over_the_lowest_form_eV": {"r²SCAN": 0.77}}], "lowest_route_in_any_direction": {"hops_in_a_repeat": 4, "repeat_A": 2.53, "highest_hop": 2, "migration_barrier_eV": {"r²SCAN": 0.77, "PBEsol": 0.73, "RPBE": 0.65}}}, {"defect": "Si as an interstitial, or on a site beside an interstitial Cu atom", "not_calculated": "The learned potential put this defect's forms, and any routes that it found, over 1 eV above another's."}], "at_the_boundary": [{"defect": "Si on a site", "searched": {"PET-MAD": {"starts": 31, "forms": 15}, "r²SCAN": {"forms": 2}}, "forms": [{"form": "A", "Si": {"height_A": 1.18, "neighbours_A": {"Cu": [2.28, 2.34, 2.38, 2.38, 2.38, 2.45, 2.55, 2.55, 2.62, 2.64]}, "next_atom_beyond_those_A": 3.35, "Voronoi_volume_A3": 11.5, "from_the_nearest_Cu_site_A": 0.04, "Bader_charge_e": 0.19}, "over_the_lowest_form_eV": {"r²SCAN": 0.0}}, {"form": "B", "Si": {"height_A": 0.0, "neighbours_A": {"Cu": [2.34, 2.35, 2.35, 2.35, 2.36, 2.37, 2.4, 2.41, 2.48, 2.49]}, "next_atom_beyond_those_A": 3.24, "Voronoi_volume_A3": 10.4, "from_the_nearest_Cu_site_A": 0.02, "Bader_charge_e": 0.23}, "over_the_lowest_form_eV": {"r²SCAN": 0.04}}], "lowest_form_over_the_lowest_state_of_Si_here_eV": {"r²SCAN": 0.0, "PBEsol": 0.0, "RPBE": 0.0}}, {"defect": "Si in place of Cu, with one Cu vacancy", "searched": {"PET-MAD": {"starts": 292, "forms": 262, "paths": 340}, "r²SCAN": {"forms": 21, "paths": 13, "further_tops_looked_at": 13}}, "forms": [{"form": "A", "Si": {"height_A": 1.19, "neighbours_A": {"Cu": [2.23, 2.3, 2.36, 2.36, 2.39, 2.4, 2.46, 2.58, 2.59]}, "next_atom_beyond_those_A": 3.33, "Voronoi_volume_A3": 11.1, "from_the_nearest_Cu_site_A": 0.06, "Bader_charge_e": 0.2}, "emptiest_Cu_site_before_it_was_emptied": {"height_A": 0.0, "neighbours_A": {"Cu": [2.37, 2.37, 2.37, 2.37, 2.38, 2.38, 2.41, 2.41, 2.51, 2.51]}, "next_atom_beyond_those_A": 3.21, "Voronoi_volume_A3": 10.6}, "nearest_atom_to_that_site_now_A": 2.07, "Si_to_that_A": 2.47, "over_the_lowest_form_eV": {"r²SCAN": 0.0}}, {"form": "B", "Si": {"height_A": 0.0, "neighbours_A": {"Cu": [2.34, 2.34, 2.35, 2.35, 2.36, 2.36, 2.4, 2.4, 2.47, 2.49]}, "next_atom_beyond_those_A": 3.19, "Voronoi_volume_A3": 10.3, "from_the_nearest_Cu_site_A": 0.04, "Bader_charge_e": 0.23}, "emptiest_Cu_site_before_it_was_emptied": {"height_A": 0.0, "neighbours_A": {"Cu": [2.37, 2.37, 2.37, 2.37, 2.38, 2.38, 2.41, 2.41, 2.51, 2.51]}, "next_atom_beyond_those_A": 3.21, "Voronoi_volume_A3": 10.6}, "nearest_atom_to_that_site_now_A": 2.15, "Si_to_that_A": 3.54, "over_the_lowest_form_eV": {"r²SCAN": 0.09}}, {"form": "C", "Si": {"height_A": 1.17, "neighbours_A": {"Cu": [2.27, 2.34, 2.37, 2.37, 2.39, 2.41, 2.57, 2.59, 2.61, 2.62]}, "next_atom_beyond_those_A": 3.32, "Voronoi_volume_A3": 11.3, "from_the_nearest_Cu_site_A": 0.04, "Bader_charge_e": 0.2}, "emptiest_Cu_site_before_it_was_emptied": {"height_A": 0.0, "neighbours_A": {"Cu": [2.37, 2.37, 2.37, 2.37, 2.38, 2.38, 2.41, 2.41, 2.51, 2.51]}, "next_atom_beyond_those_A": 3.21, "Voronoi_volume_A3": 10.6}, "nearest_atom_to_that_site_now_A": 2.1, "Si_to_that_A": 4.28, "over_the_lowest_form_eV": {"r²SCAN": 0.1}}, {"form": "D", "Si": {"height_A": 0.02, "neighbours_A": {"Cu": [2.3, 2.31, 2.31, 2.32, 2.33, 2.35, 2.35, 2.48, 2.48]}, "next_atom_beyond_those_A": 3.14, "Voronoi_volume_A3": 10.6, "from_the_nearest_Cu_site_A": 0.04, "Bader_charge_e": 0.23}, "emptiest_Cu_site_before_it_was_emptied": {"height_A": 1.16, "neighbours_A": {"Cu": [2.31, 2.36, 2.41, 2.42, 2.42, 2.5, 2.56, 2.56, 2.65, 2.65]}, "next_atom_beyond_those_A": 3.36, "Voronoi_volume_A3": 11.9}, "nearest_atom_to_that_site_now_A": 1.83, "Si_to_that_A": 2.43, "over_the_lowest_form_eV": {"r²SCAN": 0.32}}, {"form": "E", "Si": {"height_A": 1.43, "neighbours_A": {"Cu": [2.33, 2.38, 2.43, 2.47, 2.48, 2.48, 2.48, 2.56, 2.61, 2.64, 2.67]}, "next_atom_beyond_those_A": 3.4, "Voronoi_volume_A3": 11.7, "from_the_nearest_Cu_site_A": 0.13, "Bader_charge_e": 0.17}, "emptiest_Cu_site_before_it_was_emptied": {"height_A": 0.0, "neighbours_A": {"Cu": [2.37, 2.37, 2.37, 2.37, 2.38, 2.38, 2.41, 2.41, 2.51, 2.51]}, "next_atom_beyond_those_A": 3.21, "Voronoi_volume_A3": 10.6}, "nearest_atom_to_that_site_now_A": 2.01, "Si_to_that_A": 2.25, "over_the_lowest_form_eV": {"r²SCAN": 0.35}}, {"form": "F", "Si": {"height_A": 0.15, "neighbours_A": {"Cu": [2.32, 2.33, 2.35, 2.36, 2.39, 2.44, 2.47, 2.47, 2.65]}, "next_atom_beyond_those_A": 2.95, "Voronoi_volume_A3": 12.0, "from_the_nearest_Cu_site_A": 0.27, "Bader_charge_e": 0.23}, "emptiest_Cu_site_before_it_was_emptied": {"height_A": 1.52, "neighbours_A": {"Cu": [2.37, 2.37, 2.44, 2.44, 2.49, 2.49, 2.56, 2.56, 2.57, 2.63, 2.63]}, "next_atom_beyond_those_A": 3.04, "Voronoi_volume_A3": 11.7}, "nearest_atom_to_that_site_now_A": 1.95, "Si_to_that_A": 2.1, "over_the_lowest_form_eV": {"r²SCAN": 0.49}}, {"form": "G", "Si": {"height_A": 1.93, "neighbours_A": {"Cu": [2.37, 2.38, 2.4, 2.47, 2.52, 2.55, 2.55, 2.59, 2.65, 2.66]}, "next_atom_beyond_those_A": 3.06, "Voronoi_volume_A3": 12.5, "from_the_nearest_Cu_site_A": 0.08, "Bader_charge_e": 0.13}, "emptiest_Cu_site_before_it_was_emptied": {"height_A": 1.77, "neighbours_A": {"Cu": [2.38, 2.44, 2.49, 2.49, 2.51, 2.51, 2.52, 2.52, 2.61, 2.63, 2.63, 2.67]}, "next_atom_beyond_those_A": 3.35, "Voronoi_volume_A3": 11.4}, "nearest_atom_to_that_site_now_A": 2.15, "Si_to_that_A": 2.42, "over_the_lowest_form_eV": {"r²SCAN": 0.97}}, {"form": "H", "Si": {"height_A": 1.77, "neighbours_A": {"Cu": [2.38, 2.38, 2.43, 2.44, 2.47, 2.52, 2.52, 2.64, 2.66, 2.68, 2.76]}, "next_atom_beyond_those_A": 3.13, "Voronoi_volume_A3": 12.3, "from_the_nearest_Cu_site_A": 0.11, "Bader_charge_e": 0.15}, "emptiest_Cu_site_before_it_was_emptied": {"height_A": 1.9, "neighbours_A": {"Cu": [2.42, 2.42, 2.46, 2.49, 2.49, 2.55, 2.62, 2.62, 2.64, 2.64, 2.65, 2.84]}, "next_atom_beyond_those_A": 3.42, "Voronoi_volume_A3": 11.9}, "nearest_atom_to_that_site_now_A": 2.09, "Si_to_that_A": 2.39, "over_the_lowest_form_eV": {"r²SCAN": 1.1}}, {"form": "I", "Si": {"height_A": 1.76, "neighbours_A": {"Cu": [2.36, 2.41, 2.47, 2.47, 2.47, 2.47, 2.51, 2.51, 2.63, 2.64, 2.66, 2.67]}, "next_atom_beyond_those_A": 3.35, "Voronoi_volume_A3": 11.3, "from_the_nearest_Cu_site_A": 0.03, "Bader_charge_e": 0.14}, "emptiest_Cu_site_before_it_was_emptied": {"height_A": 1.77, "neighbours_A": {"Cu": [2.38, 2.44, 2.49, 2.49, 2.51, 2.51, 2.52, 2.52, 2.61, 2.63, 2.63, 2.67]}, "next_atom_beyond_those_A": 3.35, "Voronoi_volume_A3": 11.4}, "nearest_atom_to_that_site_now_A": 2.15, "Si_to_that_A": 3.55, "over_the_lowest_form_eV": {"r²SCAN": 1.13}}], "lowest_form_over_the_lowest_state_of_Si_here_eV": {"r²SCAN": 0.2, "PBEsol": 0.21, "RPBE": 0.13}, "main_hops": [{"hop": 1, "between_forms": ["F", "E"], "atoms_that_move_A": [["Si", 1.98]], "Si_at_the_top": {"height_A": 0.63, "neighbours_A": {"Cu": [2.31, 2.36, 2.36, 2.42, 2.49, 2.51, 2.53, 2.53]}, "next_atom_beyond_those_A": 3.07, "Voronoi_volume_A3": 13.1, "Bader_charge_e": 0.25}, "top_over_its_two_ends_eV": {"r²SCAN": [0.11, 0.25]}, "top_over_the_lowest_form_eV": {"r²SCAN": 0.6}}, {"hop": 2, "between_forms": ["F", "D"], "atoms_that_move_A": [["Cu", 2.57]], "Cu_at_the_top": {"height_A": 1.04, "neighbours_A": {"Cu": [2.29, 2.32, 2.49, 2.5, 2.52, 2.69], "Si": [2.3]}, "next_atom_beyond_those_A": 2.94, "Voronoi_volume_A3": 13.4, "Bader_charge_e": -0.05}, "top_over_its_two_ends_eV": {"r²SCAN": [0.21, 0.38]}, "top_over_the_lowest_form_eV": {"r²SCAN": 0.7}}, {"hop": 3, "between_forms": ["G", "H"], "atoms_that_move_A": [["Si", 2.32]], "Si_at_the_top": {"height_A": 1.81, "neighbours_A": {"Cu": [2.27, 2.3, 2.37, 2.39, 2.44, 2.64, 2.67]}, "next_atom_beyond_those_A": 2.93, "Voronoi_volume_A3": 13.5, "Bader_charge_e": 0.25}, "top_over_its_two_ends_eV": {"r²SCAN": [0.52, 0.39]}, "top_over_the_lowest_form_eV": {"r²SCAN": 1.49}}, {"hop": 4, "between_forms": ["H", "I"], "atoms_that_move_A": [["Cu", 2.38]], "Cu_at_the_top": {"height_A": 1.82, "neighbours_A": {"Cu": [2.31, 2.34, 2.41, 2.44, 2.48, 2.67, 2.89], "Si": [2.59]}, "next_atom_beyond_those_A": 2.99, "Voronoi_volume_A3": 13.9, "Bader_charge_e": 0.06}, "top_over_its_two_ends_eV": {"r²SCAN": [0.53, 0.51]}, "top_over_the_lowest_form_eV": {"r²SCAN": 1.63}}], "lowest_route_along_[001]": {"hops_in_a_repeat": 6, "repeat_A": {"[001]": 3.58, "[1-50]": 0.0}, "highest_hop": 2, "migration_barrier_eV": {"r²SCAN": 0.7, "PBEsol": 0.74, "RPBE": 0.6}}, "lowest_route_along_[1-50]": {"hops_in_a_repeat": 22, "repeat_A": {"[001]": 0.0, "[1-50]": 9.12}, "highest_hop": 4, "migration_barrier_eV": {"r²SCAN": 1.63, "PBEsol": 1.68, "RPBE": 1.47}}}, {"defect": "Si as an interstitial, or on a site beside an interstitial Cu atom", "searched": {"PET-MAD": {"starts": 181, "forms": 113, "paths": 595}, "r²SCAN": {"forms": 14, "paths": 8, "further_tops_looked_at": 11}}, "forms": [{"form": "A", "Si": {"height_A": 1.25, "neighbours_A": {"Cu": [2.3, 2.31, 2.33, 2.34, 2.4, 2.42, 2.44, 2.45, 2.55, 2.84]}, "next_atom_beyond_those_A": 3.25, "Voronoi_volume_A3": 11.1, "from_the_nearest_Cu_site_A": 0.23, "Bader_charge_e": 0.24}, "Cu_atom_farthest_off_a_site": {"height_A": 0.12, "neighbours_A": {"Si": [2.31], "Cu": [2.32, 2.35, 2.36, 2.39, 2.4, 2.4, 2.54, 2.55, 2.56, 2.82]}, "next_atom_beyond_those_A": 3.62, "Voronoi_volume_A3": 10.6, "from_the_nearest_Cu_site_A": 1.81}, "Si_to_that_A": 2.31, "host_atoms_well_off_their_sites": 1, "over_the_lowest_form_eV": {"r²SCAN": 0.0}}, {"form": "B", "Si": {"height_A": 0.04, "neighbours_A": {"Cu": [2.28, 2.31, 2.33, 2.33, 2.33, 2.33, 2.34, 2.47, 2.48, 2.7, 2.81]}, "next_atom_beyond_those_A": 3.59, "Voronoi_volume_A3": 10.1, "from_the_nearest_Cu_site_A": 1.9, "Bader_charge_e": 0.26}, "over_the_lowest_form_eV": {"r²SCAN": 0.02}}, {"form": "C", "Si": {"height_A": 0.0, "neighbours_A": {"Cu": [2.34, 2.34, 2.34, 2.35, 2.37, 2.38, 2.39, 2.4, 2.45, 2.45]}, "next_atom_beyond_those_A": 3.28, "Voronoi_volume_A3": 10.3, "from_the_nearest_Cu_site_A": 0.01, "Bader_charge_e": 0.24}, "Cu_atom_farthest_off_a_site": {"height_A": 0.06, "neighbours_A": {"Cu": [2.31, 2.34, 2.35, 2.35, 2.36, 2.36, 2.37, 2.52, 2.52, 2.64, 2.77]}, "next_atom_beyond_those_A": 3.65, "Voronoi_volume_A3": 10.4, "from_the_nearest_Cu_site_A": 1.83}, "Si_to_that_A": 5.68, "host_atoms_well_off_their_sites": 1, "over_the_lowest_form_eV": {"r²SCAN": 0.05}}, {"form": "D", "Si": {"height_A": 0.0, "neighbours_A": {"Cu": [2.17, 2.26, 2.31, 2.36, 2.36, 2.55, 2.55, 2.58, 2.6]}, "next_atom_beyond_those_A": 2.89, "Voronoi_volume_A3": 11.1, "from_the_nearest_Cu_site_A": 0.68, "Bader_charge_e": 0.35}, "Cu_atom_farthest_off_a_site": {"height_A": 0.02, "neighbours_A": {"Si": [2.17], "Cu": [2.29, 2.36, 2.37, 2.4, 2.42, 2.44]}, "next_atom_beyond_those_A": 2.88, "Voronoi_volume_A3": 11.5, "from_the_nearest_Cu_site_A": 1.49}, "Si_to_that_A": 2.17, "host_atoms_well_off_their_sites": 1, "over_the_lowest_form_eV": {"r²SCAN": 1.09}}, {"form": "E", "Si": {"height_A": 0.0, "neighbours_A": {"Cu": [2.29, 2.38, 2.45, 2.46, 2.47, 2.49, 2.51, 2.51, 2.51, 2.51, 2.71, 2.71]}, "next_atom_beyond_those_A": 3.33, "Voronoi_volume_A3": 10.9, "from_the_nearest_Cu_site_A": 0.2, "Bader_charge_e": 0.19}, "Cu_atom_farthest_off_a_site": {"height_A": 0.03, "neighbours_A": {"Cu": [2.21, 2.24, 2.33, 2.35, 2.43, 2.45, 2.51, 2.79, 2.85]}, "next_atom_beyond_those_A": 3.21, "Voronoi_volume_A3": 11.8, "from_the_nearest_Cu_site_A": 1.2}, "Si_to_that_A": 4.4, "host_atoms_well_off_their_sites": 2, "over_the_lowest_form_eV": {"r²SCAN": 1.17}}], "lowest_form_over_the_lowest_state_of_Si_here_eV": {"r²SCAN": 0.2, "PBEsol": 0.21, "RPBE": 0.17}, "main_hops": [{"hop": 1, "between_forms": ["A", "A"], "atoms_that_move_A": [["Cu", 1.99], ["Cu", 1.99]], "Cu_at_the_top": {"height_A": 0.54, "neighbours_A": {"Si": [2.29], "Cu": [2.32, 2.37, 2.38, 2.46, 2.47, 2.52, 2.66, 2.74, 2.84]}, "next_atom_beyond_those_A": 3.14, "Voronoi_volume_A3": 12.0, "Bader_charge_e": -0.08}, "top_over_its_two_ends_eV": {"r²SCAN": [0.29, 0.29]}, "top_over_the_lowest_form_eV": {"r²SCAN": 0.29}}, {"hop": 2, "between_forms": ["A", "B"], "atoms_that_move_A": [["Si", 2.05], ["Cu", 1.98]], "Si_at_the_top": {"height_A": 0.55, "neighbours_A": {"Cu": [2.28, 2.29, 2.3, 2.33, 2.41, 2.42, 2.49, 2.71, 2.73, 2.79]}, "next_atom_beyond_those_A": 3.04, "Voronoi_volume_A3": 11.4, "Bader_charge_e": 0.27}, "top_over_its_two_ends_eV": {"r²SCAN": [0.32, 0.3]}, "top_over_the_lowest_form_eV": {"r²SCAN": 0.32}}, {"hop": 3, "between_forms": ["D", "E"], "atoms_that_move_A": [["Cu", 2.07], ["Si", 2.02], ["Cu", 1.77], ["Cu", 1.54], ["Cu", 0.99]], "Si_at_the_top": {"height_A": 0.0, "neighbours_A": {"Cu": [2.28, 2.29, 2.29, 2.37, 2.4, 2.41, 2.41, 2.59]}, "next_atom_beyond_those_A": 3.12, "Voronoi_volume_A3": 11.8, "Bader_charge_e": 0.29}, "top": "A saddle that converged only to 0.13 eV/Å.", "top_over_its_two_ends_eV": {"r²SCAN": [0.7, 0.63]}, "top_over_the_lowest_form_eV": {"r²SCAN": 1.8}}], "lowest_route_along_[001]": {"hops_in_a_repeat": 3, "repeat_A": {"[001]": 3.58, "[1-50]": 0.0}, "highest_hop": 2, "migration_barrier_eV": {"r²SCAN": 0.32, "PBEsol": 0.29, "RPBE": 0.27}}, "lowest_route_along_[1-50]": {"hops_in_a_repeat": 11, "repeat_A": {"[001]": 0.0, "[1-50]": 9.12}, "highest_hop": 3, "migration_barrier_eV": {"r²SCAN": 1.8, "PBEsol": 1.85, "RPBE": 1.55}}}], "result": {"in the perfect crystal": {"carried_in_r²SCAN_by": "Si in place of Cu, with one Cu vacancy", "activation_energy_eV": {"r²SCAN": 1.82, "PBEsol": 1.87, "RPBE": 1.56}}, "along [001]": {"carried_in_r²SCAN_by": "Si as an interstitial, or on a site beside an interstitial Cu atom", "activation_energy_eV": {"r²SCAN": 0.52, "PBEsol": 0.5, "RPBE": 0.44}}, "along [1-50]": {"carried_in_r²SCAN_by": "Si in place of Cu, with one Cu vacancy", "activation_energy_eV": {"r²SCAN": 1.83, "PBEsol": 1.89, "RPBE": 1.61}}, "segregation_energy_eV_negative_if_bound": {"r²SCAN": -0.34, "PBEsol": -0.33, "RPBE": -0.31}, "easiest_top_over_the_lowest_state_in_the_perfect_crystal_eV": {"r²SCAN": 0.19, "PBEsol": 0.17, "RPBE": 0.13}, "easiest_direction_less_the_perfect_crystal_eV": {"r²SCAN": -1.29, "PBEsol": -1.36, "RPBE": -1.12}, "agreement": "The methods agree on the sign. In r²SCAN, PBEsol and RPBE the activation energy is lower along the boundary. They span 0.24 eV, or 18% of the largest.", "with_the_segregation_energy_counted": {"about": "That difference plus the segregation energy is the change in the activation energy of the flux of Si, while it's dilute and in equilibrium with the perfect crystal. A strongly bound one soon fills its sites, and then gains less.", "easiest_direction_less_the_perfect_crystal_eV": {"r²SCAN": -1.63, "PBEsol": -1.7, "RPBE": -1.43}, "agreement": "The methods agree on the sign. In r²SCAN, PBEsol and RPBE that flux has a lower activation energy along the boundary. They span 0.27 eV, or 16% of the largest."}, "log10_rates": {"about": "The common logarithm of (kT/h) exp(−E/kT), per second, with that activation energy as E. The prefactor is assumed, and entropies and correlation are left out, so it may be off by a few powers of ten.", "at_100_C": {"easiest direction": {"r²SCAN": 5.9, "PBEsol": 6.1, "RPBE": 6.9, "spread": 1.0}, "perfect crystal": {"r²SCAN": -11.7, "PBEsol": -12.4, "RPBE": -8.2, "spread": 4.2}}, "at_400_C": {"easiest direction": {"r²SCAN": 9.3, "PBEsol": 9.4, "RPBE": 9.9, "spread": 0.6}, "perfect crystal": {"r²SCAN": -0.5, "PBEsol": -0.9, "RPBE": 1.5, "spread": 2.4}}}}, "structures": {"of": "Si as an interstitial, or on a site beside an interstitial Cu atom, at the boundary, relaxed in r²SCAN", "cell_A": [[10.727, 0.0, 0.0], [0.0, 9.1162, 0.0], [0.0, 0.0, 24.288]], "boundary_at_z_A": 12.14, "symbols": "Cu Cu Cu Cu Cu Cu Cu Cu Cu Cu Cu Cu Cu Cu Cu Cu Cu Cu Cu Cu Cu Cu Cu Cu Cu Cu Cu Cu Cu Cu Cu Cu Cu Cu Cu Cu Cu Cu Cu Cu Cu Cu Cu Cu Cu Cu Cu Cu Cu Cu Cu Cu Cu Cu Cu Cu Cu Cu Cu Cu Cu Cu Cu Cu Cu Cu Cu Cu Cu Cu Cu Cu Cu Cu Cu Cu Cu Cu Cu Cu Cu Cu Cu Cu Cu Cu Cu Cu Cu Cu Cu Cu Cu Cu Cu Cu Cu Cu Cu Cu Cu Cu Cu Cu Cu Cu Cu Cu Cu Cu Cu Cu Cu Cu Cu Cu Cu Cu Cu Cu Cu Cu Cu Cu Cu Cu Cu Cu Cu Cu Cu Cu Cu Cu Cu Cu Cu Cu Cu Cu Cu Cu Cu Cu Cu Cu Cu Cu Cu Cu Cu Cu Cu Cu Cu Cu Cu Cu Cu Cu Cu Cu Cu Cu Cu Cu Cu Cu Cu Cu Cu Cu Cu Cu Cu Cu Cu Cu Cu Cu Cu Cu Cu Cu Cu Cu Cu Cu Cu Cu Cu Cu Cu Cu Cu Cu Cu Cu Cu Cu Cu Cu Cu Cu Si", "lowest_form_A": [[2.68, 0.61, 0.0], [0.89, 7.96, 0.0], [2.68, 6.13, 0.0], [0.89, 4.29, 0.0], [2.68, 2.72, 1.16], [0.89, 0.92, 1.52], [2.68, 8.12, 1.77], [0.89, 6.4, 1.9], [0.89, 6.4, 22.39], [2.68, 8.12, 22.52], [0.89, 0.92, 22.77], [2.68, 2.72, 23.13], [6.26, 0.61, 0.0], [4.47, 7.96, 0.0], [6.26, 6.13, 0.0], [4.47, 4.29, 0.0], [6.26, 2.72, 1.16], [4.47, 0.92, 1.52], [6.26, 8.12, 1.77], [4.47, 6.4, 1.9], [4.47, 6.4, 22.39], [6.26, 8.12, 22.52], [4.47, 0.92, 22.77], [6.26, 2.72, 23.13], [9.83, 0.61, 0.0], [8.04, 7.96, 0.0], [9.83, 6.13, 0.0], [8.04, 4.29, 0.0], [9.83, 2.72, 1.16], [8.04, 0.92, 1.52], [9.83, 8.12, 1.77], [8.04, 6.4, 1.9], [8.04, 6.4, 22.39], [9.83, 8.12, 22.52], [8.04, 0.92, 22.77], [9.83, 2.72, 23.13], [2.68, 4.81, 2.23], [0.9, 3.08, 2.73], [2.68, 1.2, 3.15], [0.9, 8.5, 3.48], [2.68, 6.78, 3.8], [0.9, 5.11, 4.1], [2.68, 3.37, 4.43], [0.89, 1.58, 4.81], [2.68, 8.89, 5.21], [0.9, 7.14, 5.59], [2.67, 5.4, 5.91], [0.89, 3.68, 6.21], [2.68, 1.95, 6.52], [0.89, 0.17, 6.9], [2.68, 7.48, 7.33], [0.9, 5.71, 7.72], [2.68, 3.98, 8.01], [0.88, 2.29, 8.3], [2.68, 0.57, 8.58], [0.87, 7.88, 8.96], [2.73, 6.0, 9.51], [0.88, 4.24, 9.87], [2.69, 2.6, 10.11], [0.86, 0.95, 10.35], [2.67, 8.29, 10.52], [0.77, 6.36, 10.91], [0.92, 8.47, 12.16], [2.68, 1.2, 12.12], [0.79, 2.91, 12.14], [2.67, 4.36, 11.8], [0.53, 6.32, 13.27], [2.68, 8.41, 13.8], [0.89, 1.01, 13.93], [2.68, 2.74, 14.02], [0.87, 4.3, 14.43], [2.67, 6.07, 14.76], [0.88, 7.9, 15.32], [2.69, 0.67, 15.71], [0.9, 2.34, 15.98], [2.7, 4.02, 16.23], [0.94, 5.74, 16.61], [2.7, 7.54, 16.95], [0.91, 0.21, 17.39], [2.69, 1.99, 17.77], [0.91, 3.7, 18.09], [2.7, 5.43, 18.37], [0.92, 7.17, 18.71], [2.69, 8.92, 19.08], [0.9, 1.6, 19.49], [2.69, 3.4, 19.86], [0.9, 5.12, 20.19], [2.69, 6.79, 20.48], [0.9, 8.52, 20.81], [2.69, 1.22, 21.14], [0.9, 3.09, 21.55], [2.68, 4.82, 22.06], [6.26, 4.81, 2.23], [4.47, 3.07, 2.74], [6.25, 1.21, 3.14], [4.46, 8.51, 3.48], [6.25, 6.78, 3.8], [4.46, 5.11, 4.1], [6.26, 3.37, 4.43], [4.47, 1.57, 4.81], [6.25, 8.9, 5.19], [4.46, 7.14, 5.58], [6.24, 5.4, 5.9], [4.47, 3.68, 6.2], [6.26, 1.93, 6.52], [4.47, 0.16, 6.91], [6.25, 7.51, 7.27], [4.45, 5.7, 7.68], [6.26, 3.96, 7.99], [4.48, 2.28, 8.29], [6.26, 0.56, 8.62], [4.49, 7.85, 8.99], [6.28, 6.02, 9.3], [4.49, 4.24, 9.84], [6.28, 2.65, 10.2], [4.5, 0.94, 10.35], [6.27, 8.2, 10.61], [4.72, 6.28, 11.06], [4.45, 8.47, 12.16], [6.29, 1.1, 12.14], [4.59, 2.9, 12.11], [6.37, 4.8, 12.41], [2.68, 6.64, 12.26], [6.3, 8.2, 13.68], [4.5, 1.03, 13.92], [6.3, 2.71, 14.07], [4.51, 4.32, 14.36], [6.37, 6.03, 14.91], [4.51, 7.93, 15.32], [6.27, 0.61, 15.66], [4.49, 2.36, 15.96], [6.28, 4.0, 16.28], [4.47, 5.74, 16.57], [6.27, 7.54, 17.0], [4.48, 0.22, 17.38], [6.26, 1.96, 17.76], [4.48, 3.71, 18.07], [6.24, 5.43, 18.38], [4.47, 7.17, 18.69], [6.26, 8.92, 19.1], [4.47, 1.6, 19.48], [6.26, 3.39, 19.86], [4.47, 5.12, 20.19], [6.26, 6.79, 20.49], [4.47, 8.52, 20.81], [6.26, 1.22, 21.14], [4.47, 3.09, 21.56], [6.26, 4.81, 22.05], [9.83, 4.81, 2.24], [8.04, 3.08, 2.74], [9.84, 1.2, 3.14], [8.04, 8.5, 3.48], [9.84, 6.78, 3.8], [8.04, 5.11, 4.1], [9.84, 3.37, 4.43], [8.05, 1.57, 4.8], [9.84, 8.9, 5.19], [8.05, 7.14, 5.56], [9.85, 5.4, 5.9], [8.05, 3.67, 6.19], [9.83, 1.93, 6.52], [8.04, 0.17, 6.9], [9.83, 7.5, 7.29], [8.04, 5.7, 7.63], [9.82, 3.97, 8.0], [8.04, 2.29, 8.3], [9.82, 0.56, 8.62], [8.04, 7.87, 8.96], [9.76, 6.01, 9.35], [8.02, 4.28, 9.87], [9.8, 2.66, 10.2], [8.05, 0.94, 10.35], [9.82, 8.17, 10.61], [7.96, 6.37, 10.98], [8.07, 8.48, 12.15], [9.82, 1.11, 12.13], [8.04, 2.92, 12.13], [9.74, 4.74, 11.88], [8.26, 6.38, 13.3], [9.83, 8.27, 13.72], [8.05, 0.97, 13.94], [9.82, 2.69, 14.06], [8.1, 4.3, 14.43], [9.81, 6.07, 15.08], [8.06, 7.91, 15.35], [9.85, 0.62, 15.68], [8.06, 2.32, 15.98], [9.84, 3.98, 16.3], [8.04, 5.73, 16.68], [9.85, 7.56, 17.04], [8.05, 0.21, 17.4], [9.84, 1.96, 17.78], [8.05, 3.69, 18.1], [9.86, 5.43, 18.38], [8.05, 7.17, 18.73], [9.84, 8.93, 19.11], [8.05, 1.59, 19.49], [9.84, 3.39, 19.86], [8.05, 5.12, 20.18], [9.84, 6.79, 20.49], [8.05, 8.52, 20.82], [9.84, 1.22, 21.15], [8.04, 3.09, 21.55], [9.83, 4.81, 22.05], [4.68, 6.43, 13.4]], "top_of_the_easiest_route_A": [[2.68, 0.61, 0.0], [0.89, 7.96, 0.0], [2.68, 6.13, 0.0], [0.89, 4.29, 0.0], [2.68, 2.72, 1.16], [0.89, 0.92, 1.52], [2.68, 8.12, 1.77], [0.89, 6.4, 1.9], [0.89, 6.4, 22.39], [2.68, 8.12, 22.52], [0.89, 0.92, 22.77], [2.68, 2.72, 23.13], [6.26, 0.61, 0.0], [4.47, 7.96, 0.0], [6.26, 6.13, 0.0], [4.47, 4.29, 0.0], [6.26, 2.72, 1.16], [4.47, 0.92, 1.52], [6.26, 8.12, 1.77], [4.47, 6.4, 1.9], [4.47, 6.4, 22.39], [6.26, 8.12, 22.52], [4.47, 0.92, 22.77], [6.26, 2.72, 23.13], [9.83, 0.61, 0.0], [8.04, 7.96, 0.0], [9.83, 6.13, 0.0], [8.04, 4.29, 0.0], [9.83, 2.72, 1.16], [8.04, 0.92, 1.52], [9.83, 8.12, 1.77], [8.04, 6.4, 1.9], [8.04, 6.4, 22.39], [9.83, 8.12, 22.52], [8.04, 0.92, 22.77], [9.83, 2.72, 23.13], [2.68, 4.8, 2.23], [0.9, 3.06, 2.74], [2.68, 1.19, 3.14], [0.9, 8.49, 3.47], [2.68, 6.76, 3.79], [0.9, 5.08, 4.09], [2.68, 3.34, 4.43], [0.89, 1.54, 4.81], [2.68, 8.87, 5.19], [0.89, 7.11, 5.56], [2.68, 5.37, 5.9], [0.89, 3.64, 6.19], [2.67, 1.88, 6.53], [0.89, 0.12, 6.91], [2.66, 7.45, 7.28], [0.87, 5.67, 7.66], [2.67, 3.92, 7.97], [0.88, 2.23, 8.29], [2.67, 0.48, 8.62], [0.89, 7.81, 9.0], [2.66, 5.96, 9.34], [0.86, 4.22, 9.83], [2.66, 2.55, 10.1], [0.88, 0.88, 10.34], [2.72, 8.11, 10.64], [0.94, 6.31, 11.03], [0.93, 8.48, 12.15], [2.69, 1.13, 12.11], [0.84, 2.89, 12.1], [2.61, 4.48, 11.63], [0.9, 6.44, 13.36], [2.62, 8.38, 13.78], [0.9, 1.05, 13.92], [2.73, 2.8, 13.98], [0.92, 4.33, 14.41], [2.65, 6.14, 15.06], [0.88, 7.96, 15.38], [2.7, 0.7, 15.69], [0.91, 2.38, 15.96], [2.7, 4.04, 16.24], [0.88, 5.76, 16.67], [2.7, 7.61, 17.03], [0.9, 0.26, 17.4], [2.7, 2.02, 17.76], [0.9, 3.72, 18.09], [2.69, 5.45, 18.37], [0.9, 7.2, 18.72], [2.69, 8.96, 19.1], [0.9, 1.62, 19.49], [2.69, 3.41, 19.86], [0.9, 5.14, 20.18], [2.69, 6.8, 20.48], [0.9, 8.53, 20.81], [2.68, 1.23, 21.15], [0.89, 3.1, 21.56], [2.68, 4.82, 22.05], [6.26, 4.8, 2.23], [4.47, 3.06, 2.74], [6.26, 1.19, 3.14], [4.47, 8.49, 3.48], [6.26, 6.76, 3.8], [4.47, 5.08, 4.1], [6.26, 3.34, 4.43], [4.47, 1.55, 4.81], [6.26, 8.87, 5.19], [4.47, 7.11, 5.57], [6.26, 5.37, 5.9], [4.47, 3.64, 6.2], [6.27, 1.89, 6.52], [4.47, 0.13, 6.88], [6.28, 7.46, 7.28], [4.47, 5.67, 7.66], [6.27, 3.92, 7.97], [4.47, 2.21, 8.27], [6.27, 0.49, 8.61], [4.47, 7.83, 8.92], [6.31, 5.96, 9.3], [4.47, 4.17, 9.77], [6.28, 2.56, 10.11], [4.47, 0.86, 10.35], [6.25, 8.15, 10.61], [4.51, 6.29, 10.83], [4.5, 8.42, 12.24], [6.27, 1.16, 12.12], [4.46, 2.88, 12.06], [6.31, 4.47, 11.68], [3.36, 6.33, 12.85], [6.33, 8.4, 13.81], [4.47, 1.04, 13.92], [6.23, 2.78, 14.0], [4.5, 4.54, 14.22], [6.27, 6.15, 14.96], [4.46, 7.94, 15.29], [6.26, 0.71, 15.7], [4.48, 2.44, 15.91], [6.26, 4.05, 16.23], [4.49, 5.77, 16.62], [6.26, 7.6, 16.99], [4.48, 0.27, 17.37], [6.26, 2.02, 17.76], [4.48, 3.73, 18.08], [6.26, 5.45, 18.37], [4.48, 7.2, 18.71], [6.26, 8.96, 19.09], [4.47, 1.62, 19.48], [6.26, 3.42, 19.86], [4.47, 5.14, 20.18], [6.26, 6.8, 20.48], [4.47, 8.53, 20.81], [6.26, 1.23, 21.15], [4.47, 3.1, 21.56], [6.26, 4.82, 22.06], [9.83, 4.8, 2.23], [8.04, 3.06, 2.74], [9.83, 1.19, 3.14], [8.05, 8.49, 3.47], [9.83, 6.76, 3.79], [8.04, 5.09, 4.09], [9.84, 3.34, 4.43], [8.05, 1.54, 4.81], [9.84, 8.87, 5.19], [8.06, 7.11, 5.56], [9.84, 5.37, 5.88], [8.06, 3.64, 6.19], [9.84, 1.89, 6.52], [8.06, 0.12, 6.9], [9.84, 7.46, 7.3], [8.08, 5.67, 7.65], [9.84, 3.93, 7.99], [8.07, 2.23, 8.28], [9.84, 0.49, 8.64], [8.06, 7.81, 8.99], [9.83, 5.96, 9.43], [8.07, 4.22, 9.83], [9.84, 2.61, 10.18], [8.07, 0.89, 10.34], [9.83, 8.09, 10.67], [7.99, 6.3, 11.03], [8.03, 8.49, 12.17], [9.84, 1.09, 12.14], [8.14, 2.9, 12.11], [9.86, 4.81, 12.15], [8.14, 6.42, 13.37], [9.86, 8.24, 13.7], [8.07, 1.06, 13.93], [9.86, 2.76, 14.03], [8.07, 4.31, 14.41], [9.87, 6.07, 14.96], [8.1, 7.97, 15.37], [9.85, 0.66, 15.66], [8.06, 2.38, 15.97], [9.85, 4.02, 16.27], [8.06, 5.77, 16.62], [9.84, 7.57, 17.03], [8.05, 0.26, 17.4], [9.84, 2.0, 17.76], [8.05, 3.73, 18.08], [9.83, 5.44, 18.39], [8.04, 7.2, 18.71], [9.84, 8.95, 19.1], [8.04, 1.62, 19.49], [9.84, 3.41, 19.86], [8.04, 5.14, 20.19], [9.83, 6.8, 20.49], [8.04, 8.53, 20.81], [9.83, 1.23, 21.15], [8.04, 3.1, 21.56], [9.83, 4.82, 22.05], [5.83, 6.46, 12.69]]}, "notes_on_the_results": {"doubts": ["For Si as an interstitial, or on a site beside an interstitial Cu atom, at the boundary: its highest hop along [1-50] moves 5 atoms at once, by 8.4 Å in all, in a cell only 9.1 Å wide, so its barrier may depend on that width."]}, "run_times": ["search for forms and paths on the learned potential PET-MAD, 19 runs (107 to 205 atoms): 1 to 3,763 s each on 8 vCPUs (AMD EPYC, AMD EPYC 9755).", "search for forms and paths on the learned potential PET-MAD, 2 runs (203 to 205 atoms): 5,888 to 18,329 s each on 16 vCPUs (AMD EPYC 9755).", "force constants on the learned potential PET-MAD, from which DFT's optimiser starts, 24 runs (203 to 205 atoms): 97 to 512 s each on 8 vCPUs (AMD EPYC 9755).", "r²SCAN relaxations of forms, paths and saddles in the DFT code, 27 runs (203 to 205 atoms): 12 to 219 s each on one H100.", "r²SCAN single point, with a search for lower electronic states, in the DFT code, 23 runs (203 to 205 atoms): 52 to 62 s each on one H100.", "PBEsol stresses of the perfect crystal, for its lattice, in the DFT code (1 atoms): 4 s on 16 vCPUs (AMD EPYC).", "PBEsol single point, with a search for lower electronic states, in the DFT code, 10 runs (203 to 205 atoms): 30 to 37 s each on one H100.", "RPBE stresses of the perfect crystal, for its lattice, in the DFT code (1 atoms): 5 s on 16 vCPUs (AMD EPYC).", "RPBE single point, with a search for lower electronic states, in the DFT code, 10 runs (203 to 205 atoms): 32 to 38 s each on one H100.", "r²SCAN single point, with a search for lower electronic states, in the DFT code, 6 runs (107 to 204 atoms): 30 to 47 s each on one H200.", "PBEsol single point, with a search for lower electronic states, in the DFT code (204 atoms): 31 s on one H200.", "RPBE single point, with a search for lower electronic states, in the DFT code (204 atoms): 33 s on one H200.", "r²SCAN relaxations of forms, paths and saddles in the DFT code, 5 runs (107 to 108 atoms): 242 to 568 s each on 8 vCPUs (AMD EPYC, Intel Xeon).", "PBEsol single point, with a search for lower electronic states, in the DFT code, 5 runs (107 to 108 atoms): 311 to 605 s each on 8 vCPUs (AMD EPYC, Intel Xeon).", "RPBE single point, with a search for lower electronic states, in the DFT code, 5 runs (107 to 108 atoms): 339 to 707 s each on 8 vCPUs (AMD EPYC, Intel Xeon).", "r²SCAN single point, with a search for lower electronic states, in the DFT code (108 atoms): 371 s on 16 vCPUs (AMD EPYC)."]}